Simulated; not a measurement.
{"formula": "Rh2ZnAl", "space_group": "P4/mmm", "property": "electric field gradients and quadrupole couplings", "method": {"name": "r²SCAN", "program": "dft", "known_error": "In our tests on 74 crystals, 83 quadrupole couplings of various elements lay typically 10% from the measured ones, and within 25% four times in five, though small ones can be far off."}, "notes": ["The gradients are for atoms at rest. Vzz is the tensor's principal value of largest size. A coupling is the size of eQVzz/h, for the isotope's tabulated quadrupole moment Q (Stone, IAEA, INDC(NDS)-0833, 2021)."], "caution": "Some of these results are doubtful; see the notes after them.", "values": {"sites": {"Rh": {"Vzz_1e21_V_per_m2": 0.39, "asymmetry": 0.0}, "Zn": {"Vzz_1e21_V_per_m2": 0.22, "asymmetry": 0.0, "isotope": "67Zn", "quadrupole_coupling_size_MHz": 0.635, "highest_NQR_line_MHz": 0.191}, "Al": {"Vzz_1e21_V_per_m2": -0.09, "asymmetry": 0.0, "Vzz_axis": "along c", "isotope": "27Al", "quadrupole_coupling_size_MHz": 0.306, "highest_NQR_line_MHz": 0.092}}}, "structure": {"cell": {"a": 2.973, "c": 5.977}, "sites": [["Rh", "2g", 0, 0, 0.2553], ["Zn", "1c", 0.5, 0.5, 0], ["Al", "1d", 0.5, 0.5, 0.5]], "relaxed_in": "r²SCAN", "starting_structure": "a calculated one from the Open Quantum Materials Database"}, "ground_state": {"method": "r²SCAN", "program": "dft", "energy_above_hull_meV_per_atom": 0, "magnetic_order": "none"}, "notes_on_the_results": {"notes": ["By Löwdin's projections, Al's p orbital along the axis of Vzz holds 0.84 electrons, and the two across it 0.73 each on average. These counts move charge from anions to cations, so they compare only between sites with like neighbours, and to about 0.03 electron. In our tests an imbalance of under 0.2 electron followed the gradient poorly.", "At Rh and Zn, a coarser mesh of k-points may change the gradient by up to a quarter, or by 0.04 × 10²¹ V/m² where it is small."]}, "run_times": {"this_property": ["r²SCAN single point with electric field gradients (4 atoms, 18,772 k-points): 17 s on 16 vCPUs (AMD EPYC).", "r²SCAN single point with electric field gradients (4 atoms, 7,200 k-points): 23 s on 4 vCPUs (AMD EPYC).", "r²SCAN single point (4 atoms, 3,872 k-points): 19 s on 4 vCPUs (AMD EPYC).", "Together these used 7.3 vCPU-minutes."]}}